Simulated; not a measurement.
{"formula": "Bi2PdIrO8", "space_group": "P2/m", "property": "orbital make-up of the electronic states", "method": {"name": "r²SCAN, with Löwdin's projections of the states", "program": "our DFT code", "known_error": "In our tests on 61 crystals, our DFT code and VASP agreed within 0.05 eV on a centre and 1 point on a share nine times in ten, but another choice of orbitals often changes a share by 10 to 60% of itself, and typically moves a centre by 0.1 eV, or by 0.3 for an early metal's d and 0.7 for a metal's p."}, "notes": ["Our DFT code projects the states on free atoms' orbitals, made orthogonal by Löwdin's method, and our own script averages over energy, so counts and shares are approximate.", "A shell's centre is the mean energy of the middle 80% of its filled states, over all its element's atoms, and its marks are the means around their 10% and 90% points. Its count includes its share of the bonds, so a formally empty shell has one too.", "What a shell has below the lowest energy that is counted, as in the 2s bands of N, O and F, is left out, so its count can be short.", "Energies are from the Fermi level, and states are counted down to −12 eV, or −17 for Bi 6s. A shell may have gaps between its marks, so its centre is a mean and needn't be a level. Weight in a distant band can pull a mark far out, and the centre too.", "Densities of states are of both spins, and are converged to about 5%, except beside narrow peaks and in dips. Those at the Fermi level are averaged over about 0.1 eV, so beside a steep edge they take in its tail.", "The rest of the states lies in shells that aren't named, such as most elements' outer s, or in no orbital, as between the atoms. Most metals' empty p shells aren't projected on, so their neighbours' counts and shares take in part of that weight.", "These states are calculated without spin–orbit coupling, which would split Bi 6p and Ir 5d.", "The remaining notes are on the crystal's structure and ground state.", "Without a U, r²SCAN can turn an insulating oxide or halide with moments into a metal.", "The magnetic orders were compared without spin–orbit coupling, which is strong on Ir, and can change which is lowest.", "r²SCAN can give a metal moments that are too large, or that the real one lacks, and can choose the wrong order."], "structure": {"cell": {"a": 4.852, "b": 6.651, "c": 4.885, "beta": 90.67}, "sites": [["Bi", "2i", 0, 0.2473, 0], ["Pd", "1g", 0.5, 0, 0.5], ["Ir", "1h", 0.5, 0.5, 0.5], ["O", "2m", 0.2145, 0, 0.201], ["O", "2n", 0.2343, 0.5, 0.2135], ["O", "4o", 0.3179, 0.2575, 0.6647]], "relaxed_in": "r²SCAN", "starting_structure": "a calculated one from the Alexandria database"}, "values": {"filled_shells": {"Bi 6s": {"electrons_per_atom": 1.5, "centre_eV": -8.88, "lower_mark_eV": -10.9, "upper_mark_eV": -1.0}, "Bi 6p": {"electrons_per_atom": 1.2, "centre_eV": -5.1, "lower_mark_eV": -7.3, "upper_mark_eV": -2.1}, "Pd 4d": {"electrons_per_atom": 8.0, "centre_eV": -3.77, "lower_mark_eV": -6.4, "upper_mark_eV": -1.2}, "Ir 5d": {"electrons_per_atom": 6.4, "centre_eV": -4.34, "lower_mark_eV": -7.2, "upper_mark_eV": -0.8}, "O 2p": {"electrons_per_atom": 4.9, "centre_eV": -3.88, "lower_mark_eV": -7.0, "upper_mark_eV": -1.3}}, "states_at_the_fermi_level_per_eV_per_atom": 0.25, "mean_states_per_eV_per_atom_in_ranges_from_the_fermi_level": {"−1.5 to 0 eV": 0.46, "−0.3 to 0 eV": 0.23, "0 to 0.3 eV": 0.32, "0 to 1.5 eV": 0.31}, "shares_at_the_fermi_level_percent": {"O 2p": 53, "Pd 4d": 15, "Bi 6s": 12, "Ir 5d": 11, "Bi 6p": 3, "the rest": 6}, "states_at_the_fermi_level_per_eV_per_atom_of_its_element": {"Bi 6s": 0.18, "Bi 6p": 0.04, "Pd 4d": 0.44, "Ir 5d": 0.34, "O 2p": 0.2}}, "ground_state": {"method": "r²SCAN", "program": "our DFT code", "energy_above_hull_meV_per_atom": 118, "magnetic_order": "antiferromagnetic"}, "notes_on_the_results": {"notes": ["Within 1.5 eV of the Fermi level the density of states, per eV and atom and averaged over about 0.1 eV, is highest (0.89) at −1.30 eV. Within 1.5 eV of the Fermi level it is lowest (0.23) at −0.90 eV."]}, "run_times": {"this_property": ["Our DFT code, r²SCAN single point with density of states (24 atoms, 6×6×6 k-mesh, 11×11×11 k-mesh for the density of states, spin-polarised): 2.9 min on 16 vCPUs (Intel Xeon)."]}}